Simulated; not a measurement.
{"material": "amorphous SiO₂/largely crystalline HfO₂ with an oxide layer of 75% Pr and 25% Sc", "family": "dipole layers between amorphous silica and largely crystalline hafnia", "design": {"dopant": "Pr", "codopant": "Sc", "share": 25}, "added_cations_1e14_per_cm2": {"Pr": 5.44, "Sc": 1.81}, "method": "Learned potentials made this structure. NEP89 quenched the two films, and PET-MAD relaxed them, and then, with every mass set to 25 u, melted the middle of the stack at 5000 K, held it at 3200 K for 4.5 ps, cooled it to 1400 K in 9 ps and then to 100 K, and relaxed it. r²SCAN in our DFT code at 500 eV (PAW, Γ point, dipole correction) then relaxed it for up to 12 steps, towards 0.12 eV/Å. Atoms tagged 0 stayed where the potentials put them, and those tagged 2 moved as one body. The undoped stacks' and crystalline oxides' values were calculated beforehand in our DFT code, with the same PAW files. A threshold shift is the vacuum step of a blank, which is the same stack with a layer of HfO₂, less this stack's. The learned potential is poor for open 4f shells, so it melted La in place of Pr, and only the DFT relaxation tells the two apart. There Pr is trivalent, with its 4f electrons held in the core, so their levels are left out of the gap.", "check_against_measurements": "This method missed its check: for six elements, differences between mean shifts were 0.32 V off, where 0.25 was allowed and predicting no change gives 0.44. That supports a large change's direction, and not its size. The other quantities are unchecked. No measured shift was compared for Pr. Measured with Sc alone, in other stacks: −0.05 V for a whole film of its oxide, with fixed charge taken out (Adachi et al., ECS Transactions 11(4), 157, 2007).", "limits": "There is no silicon channel, gate metal or fixed charge, and the layer was put at the interface by hand. The potentials have no explicit long-range electrostatics. PET-MAD's energies favour large dipoles more than r²SCAN's do, so it probably exaggerates differences between layers. The slab's free faces can set its gap. The melt's height is fixed by an assumed volume for each oxide, which the added thickness mostly repeats.", "note": "This is one small glass. Its step scatters from glass to glass by 0.6 to 1.2 V, depending on the layer, so only the mean of many is a prediction. A state's shares are as our DFT code divides it among the atoms, and another division would give other shares.", "caution": "Some of these results are doubtful; see the notes after them.", "zero_of_the_shifts": "The blank only adds HfO₂ to HfO₂, which should shift nothing, yet its vacuum step lies 0.26 ± 0.05 V from that of the stack with no layer, for an unknown cause. So the zero of these shifts is unsure by about that much, and those from the blank were mostly more negative than the measured ones.", "threshold_shift_of_all_cells_V": {"mean": -0.651, "standard_error": 0.072, "cells": 128, "mean_from_the_stack_with_no_layer": -0.387}, "r2SCAN": {"vacuum_step_hafnia_less_silica_eV": -1.445, "slab_gap_eV": 4.065, "highest_filled_state_shares": {"O": 0.95, "Si": 0.04, "Hf": 0.0, "Pr": 0.01, "Sc": 0.0}, "lowest_empty_state_shares": {"O": 0.51, "Si": 0.02, "Hf": 0.15, "Pr": 0.25, "Sc": 0.07}, "threshold_shift_V": -0.144, "largest_force_left_eV_per_angstrom": 0.116, "dopants": {"Pr": {"effective_coordination_number": 5.42, "oxygen_bond_angstrom": 2.413, "share_of_its_oxygens_on_Si": 0.48, "share_of_its_oxygens_on_Hf": 0.48}, "Sc": {"effective_coordination_number": 4.41, "oxygen_bond_angstrom": 2.02, "share_of_its_oxygens_on_Si": 0.22, "share_of_its_oxygens_on_Hf": 0.56}}, "Si_O_Si_bridges": 43, "oxygens_on_one_Si": 10, "O_O_bonds": 0}, "structure_from_the_learned_potentials": {"cell_angstrom": [10.5, 10.5, 29.0], "elements": "O Si O O Si O O O O O O O Si Si O O Si Si O O Si O O O O O O Si Si O Si Si O Si Si Si O Si O O O Si Si O O O O O Si Si O O Si Si O O O O O O Si O O O O Si O O O O Si O O O O Hf O O Hf O O O O O O O Hf O O O O O O Hf O O O O Hf O O O Hf Hf O O Hf Hf O O O O O O O O Hf O Hf O Hf Hf O Hf O Hf O Hf O Hf Hf O Hf O O Hf O Hf Hf O O Hf O Hf O Pr Pr Sc O O Sc O O O O Pr O Pr O O Pr O Pr O", "tags": "11101010001001110000010010011111101100010101111100010010000101001011001012222211221111222121212211221211112221111112122212222121211121212221121111111111111111111111", "positions_angstrom": [[2.227, 8.057, 10.202], [1.009, 7.803, 13.594], [10.452, 1.665, 10.403], [10.174, 3.996, 5.101], [5.129, 0.158, 14.088], [6.128, 1.006, 5.579], [6.865, 3.342, 11.036], [4.032, 7.667, 8.202], [0.287, 7.834, 7.417], [8.171, 8.088, 7.766], [4.552, 9.976, 12.709], [9.475, 1.37, 5.492], [5.433, 10.312, 6.473], [3.17, 4.269, 9.407], [10.006, 8.558, 9.73], [8.914, 10.131, 11.422], [9.619, 8.668, 8.166], [2.504, 10.096, 6.734], [2.319, 4.42, 5.479], [2.261, 8.677, 5.932], [0.765, 8.012, 5.872], [6.972, 6.827, 9.896], [1.303, 0.606, 6.362], [10.314, 9.224, 5.261], [8.786, 7.394, 11.713], [5.412, 8.695, 6.155], [7.575, 3.194, 5.403], [2.657, 6.864, 11.219], [4.876, 8.794, 11.674], [5.413, 1.513, 9.867], [7.201, 6.986, 11.517], [8.966, 1.222, 10.894], [10.235, 4.178, 9.706], [4.936, 7.294, 6.898], [5.369, 2.872, 10.745], [0.684, 3.133, 10.549], [6.409, 2.52, 7.705], [6.594, 1.3, 8.766], [6.242, 6.45, 7.345], [2.645, 5.568, 10.267], [8.523, 5.543, 8.325], [9.638, 8.684, 11.284], [10.264, 0.127, 6.146], [7.995, 1.198, 9.58], [0.869, 3.572, 12.086], [0.124, 6.888, 14.594], [6.874, 5.879, 12.62], [6.422, 8.392, 11.875], [9.132, 2.937, 5.809], [0.816, 5.0, 5.733], [6.099, 10.469, 7.956], [1.911, 8.747, 14.521], [6.217, 2.586, 6.08], [9.75, 4.507, 8.198], [6.349, 4.42, 16.939], [9.269, 3.171, 7.413], [0.504, 5.069, 7.331], [4.152, 6.164, 6.021], [0.719, 6.55, 5.169], [4.485, 9.301, 10.185], [3.755, 4.588, 6.252], [2.114, 3.086, 9.753], [2.544, 9.824, 8.327], [3.454, 4.271, 7.816], [1.646, 6.704, 12.508], [7.463, 6.754, 8.338], [4.388, 5.888, 18.473], [8.752, 1.902, 12.358], [3.888, 0.28, 6.332], [4.923, 3.544, 5.753], [3.327, 8.734, 9.207], [9.679, 10.195, 7.608], [1.204, 0.615, 19.782], [2.716, 2.412, 21.879], [10.491, 2.404, 22.074], [4.121, 7.654, 22.369], [2.749, 0.656, 23.83], [8.0, 0.656, 23.831], [5.284, 4.019, 18.598], [10.357, 4.351, 16.336], [10.484, 5.901, 22.078], [7.994, 4.155, 23.845], [1.953, 5.815, 17.494], [6.086, 0.751, 16.83], [9.314, 4.166, 20.281], [6.014, 7.642, 16.914], [9.368, 4.151, 22.37], [2.745, 4.153, 23.84], [0.31, 0.649, 23.889], [4.969, 4.325, 14.372], [2.708, 5.898, 21.882], [6.924, 4.432, 19.628], [7.958, 5.899, 21.884], [10.249, 0.662, 17.812], [7.967, 2.415, 21.884], [10.491, 9.399, 22.07], [10.301, 0.549, 15.841], [3.808, 7.747, 20.243], [1.458, 2.404, 23.462], [7.997, 7.652, 23.835], [5.061, 9.475, 15.213], [5.556, 7.659, 23.899], [2.609, 5.815, 19.567], [8.04, 9.245, 19.748], [1.401, 1.915, 17.593], [8.178, 4.507, 14.859], [4.121, 4.155, 22.369], [6.709, 2.407, 23.466], [5.237, 9.403, 22.078], [6.813, 7.37, 19.74], [8.888, 0.636, 20.114], [6.223, 2.122, 19.313], [3.857, 2.491, 18.119], [1.567, 4.039, 19.234], [1.076, 9.502, 17.764], [0.306, 7.652, 23.894], [6.802, 9.424, 16.478], [5.56, 0.655, 23.892], [9.372, 7.65, 22.366], [5.554, 4.155, 23.898], [8.285, 5.918, 19.777], [4.126, 0.657, 22.366], [2.745, 7.652, 23.837], [6.704, 5.904, 23.47], [5.242, 2.408, 22.076], [8.112, 2.575, 19.785], [5.234, 5.907, 22.083], [2.273, 9.342, 19.634], [2.715, 9.402, 21.881], [1.582, 3.87, 16.982], [5.161, 7.783, 18.741], [8.931, 2.385, 17.943], [1.457, 9.399, 23.462], [3.919, 4.096, 20.253], [7.967, 9.402, 21.882], [2.421, 2.264, 19.72], [0.303, 4.151, 23.896], [9.378, 0.651, 22.364], [6.707, 9.404, 23.464], [3.808, 0.665, 20.199], [8.669, 9.574, 17.836], [1.453, 5.899, 23.466], [9.288, 7.71, 20.204], [5.053, 0.771, 18.489], [3.734, 9.473, 18.112], [0.188, 7.282, 17.248], [0.004, 4.633, 13.94], [8.392, 4.164, 16.85], [0.188, 8.831, 12.555], [6.613, 0.804, 13.947], [3.584, 3.11, 13.827], [1.422, 7.493, 19.453], [4.635, 4.071, 9.983], [7.979, 8.87, 15.048], [2.056, 3.728, 15.018], [8.978, 0.025, 13.98], [3.942, 1.236, 14.55], [6.896, 3.216, 13.216], [4.052, 7.374, 11.901], [6.211, 9.642, 18.965], [6.233, 6.043, 15.024], [4.616, 2.638, 12.174], [2.561, 10.305, 15.984], [8.809, 5.941, 17.848]]}, "structure_after_r2SCAN": {"cell_angstrom": [10.5, 10.5, 29.0], "elements": "O Si O O Si O O O O O O O Si Si O O Si Si O O Si O O O O O O Si Si O Si Si O Si Si Si O Si O O O Si Si O O O O O Si Si O O Si Si O O O O O O Si O O O O Si O O O O Si O O O O Hf O O Hf O O O O O O O Hf O O O O O O Hf O O O O Hf O O O Hf Hf O O Hf Hf O O O O O O O O Hf O Hf O Hf Hf O Hf O Hf O Hf O Hf Hf O Hf O O Hf O Hf Hf O O Hf O Hf O Pr Pr Sc O O Sc O O O O Pr O Pr O O Pr O Pr O", "tags": "11101010001001110000010010011111101100010101111100010010000101001011001012222211221111222121212211221211112221111112122212222121211121212221121111111111111111111111", "positions_angstrom": [[2.192, 8.041, 10.16], [1.008, 7.829, 13.534], [10.472, 1.639, 10.344], [10.174, 3.996, 5.101], [5.117, 0.245, 13.983], [6.128, 1.006, 5.579], [6.918, 3.371, 10.872], [4.032, 7.667, 8.202], [0.287, 7.834, 7.417], [8.171, 8.088, 7.766], [4.524, 10.026, 12.636], [9.475, 1.37, 5.492], [5.433, 10.312, 6.473], [3.159, 4.262, 9.394], [10.002, 8.564, 9.729], [8.891, 10.155, 11.395], [9.619, 8.668, 8.166], [2.504, 10.096, 6.734], [2.319, 4.42, 5.479], [2.261, 8.677, 5.932], [0.765, 8.012, 5.872], [6.942, 6.847, 9.875], [1.303, 0.606, 6.362], [10.314, 9.224, 5.261], [8.748, 7.421, 11.694], [5.412, 8.695, 6.155], [7.575, 3.194, 5.403], [2.604, 6.855, 11.181], [4.824, 8.79, 11.664], [5.399, 1.515, 9.836], [7.173, 6.994, 11.483], [8.98, 1.241, 10.838], [10.242, 4.166, 9.702], [4.936, 7.294, 6.898], [5.412, 2.904, 10.662], [0.708, 3.102, 10.502], [6.409, 2.52, 7.705], [6.594, 1.3, 8.766], [6.242, 6.45, 7.345], [2.606, 5.543, 10.26], [8.523, 5.543, 8.325], [9.606, 8.704, 11.267], [10.264, 0.127, 6.146], [8.005, 1.178, 9.541], [0.943, 3.518, 12.032], [0.134, 6.953, 14.573], [6.86, 5.844, 12.536], [6.361, 8.362, 11.881], [9.132, 2.937, 5.809], [0.816, 5.0, 5.733], [6.099, 10.469, 7.956], [2.036, 8.718, 14.345], [6.217, 2.586, 6.08], [9.75, 4.507, 8.198], [6.421, 4.407, 16.737], [9.269, 3.171, 7.413], [0.504, 5.069, 7.331], [4.152, 6.164, 6.021], [0.719, 6.55, 5.169], [4.466, 9.285, 10.169], [3.755, 4.588, 6.252], [2.125, 3.054, 9.694], [2.544, 9.824, 8.327], [3.454, 4.271, 7.816], [1.544, 6.684, 12.437], [7.463, 6.754, 8.338], [4.419, 5.874, 18.224], [8.783, 1.952, 12.288], [3.888, 0.28, 6.332], [4.923, 3.544, 5.753], [3.312, 8.723, 9.194], [9.679, 10.195, 7.608], [1.189, 0.604, 19.541], [2.694, 2.391, 21.599], [10.468, 2.382, 21.794], [4.098, 7.632, 22.089], [2.726, 0.634, 23.55], [7.978, 0.634, 23.551], [5.298, 4.005, 18.339], [10.394, 4.319, 16.16], [10.462, 5.879, 21.798], [7.972, 4.133, 23.565], [1.986, 5.812, 17.276], [6.289, 0.809, 16.648], [9.297, 4.145, 19.998], [6.027, 7.626, 16.655], [9.345, 4.129, 22.09], [2.722, 4.131, 23.56], [0.287, 0.628, 23.609], [5.012, 4.324, 14.27], [2.685, 5.877, 21.602], [6.908, 4.397, 19.414], [7.935, 5.877, 21.604], [10.28, 0.632, 17.646], [7.945, 2.393, 21.604], [10.469, 9.377, 21.79], [10.418, 0.505, 15.655], [3.813, 7.74, 19.97], [1.436, 2.382, 23.182], [7.975, 7.63, 23.555], [5.051, 9.574, 15.12], [5.533, 7.637, 23.619], [2.632, 5.806, 19.307], [8.029, 9.209, 19.479], [1.445, 1.891, 17.38], [8.265, 4.482, 14.641], [4.098, 4.133, 22.089], [6.687, 2.385, 23.186], [5.214, 9.382, 21.798], [6.801, 7.358, 19.46], [8.888, 0.606, 19.843], [6.199, 2.106, 19.092], [3.885, 2.487, 17.812], [1.578, 4.024, 19.003], [1.085, 9.467, 17.573], [0.283, 7.63, 23.614], [6.826, 9.422, 16.26], [5.538, 0.633, 23.612], [9.35, 7.628, 22.086], [5.531, 4.133, 23.618], [8.251, 5.891, 19.504], [4.104, 0.635, 22.086], [2.723, 7.63, 23.557], [6.682, 5.882, 23.19], [5.219, 2.386, 21.797], [8.092, 2.548, 19.523], [5.211, 5.885, 21.803], [2.29, 9.329, 19.378], [2.692, 9.381, 21.601], [1.627, 3.87, 16.781], [5.158, 7.784, 18.459], [8.95, 2.333, 17.701], [1.435, 9.378, 23.182], [3.918, 4.065, 19.98], [7.944, 9.38, 21.602], [2.439, 2.241, 19.437], [0.281, 4.129, 23.616], [9.355, 0.63, 22.084], [6.685, 9.382, 23.184], [3.813, 0.649, 19.913], [8.733, 9.51, 17.598], [1.431, 5.877, 23.186], [9.276, 7.672, 19.926], [5.082, 0.781, 18.18], [3.737, 9.487, 17.836], [0.181, 7.283, 17.104], [0.074, 4.695, 13.808], [8.45, 4.107, 16.623], [0.148, 8.864, 12.543], [6.605, 0.875, 13.807], [3.61, 3.175, 13.684], [1.434, 7.472, 19.243], [4.627, 4.107, 9.973], [7.96, 8.864, 14.819], [2.084, 3.82, 14.836], [8.984, 0.1, 13.86], [3.936, 1.311, 14.464], [6.911, 3.243, 13.083], [3.97, 7.387, 11.906], [6.219, 9.626, 18.673], [6.334, 6.028, 14.897], [4.719, 2.645, 12.11], [2.518, 10.339, 15.797], [8.792, 5.926, 17.587]]}, "notes_on_the_results": {"known_limit": "Where our DFT code holds a lanthanide's 4f shell in the core, it uses pslibrary's PAW files with an added f projector. That projector was set by agreement with VASP, so a repeat in VASP isn't wholly independent. "}, "run_times": ["melt and quench of 2 cells with the learned potential PET-MAD, 64 runs (164 atoms): 2,229 to 6,141 s each on 4 vCPUs (AMD EPYC, Intel Xeon).", "r²SCAN relaxation in our DFT code, 128 runs (164 atoms): 141 to 1,591 s each on 16 vCPUs (AMD EPYC, Intel Xeon).", "HSE06 single point in our DFT code, 4 runs (164 atoms): 401 to 1,098 s each on 16 vCPUs (AMD EPYC, Intel Xeon)."]}